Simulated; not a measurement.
{"formula": "LiSrIBr2", "space_group": "P2_1/m", "property": "band gap", "method": {"name": "HSE06, without phonons or spin–orbit coupling, but for the values that name the coupling", "program": "dft"}, "notes": ["HSE06's band edges were sought on its k-mesh, at points where the ground state's bands lie at or near their edges, and where its own levels pointed to a narrower gap. So a place that symmetry doesn't fix is usually taken from those bands, and is only rough.", "The change that spin–orbit coupling makes to the gap is from HSE06 made self-consistent with it.", "Coordinates of k are in the reciprocal axes of the conventional cell."], "values": {"band_gap_eV": 5.25, "gap_type": "indirect, but nearly direct", "valence_top_at": "near k = (0.5, 0.17, 0)", "conduction_bottom_at": "Γ", "least_direct_gap_eV": 5.27, "least_direct_gap_at": "Γ", "band_gap_with_spin_orbit_eV": 5.01, "gap_type_with_spin_orbit": "direct, or nearly so", "least_direct_gap_with_spin_orbit_eV": 5.01}, "structure": {"cell": {"a": 8.001, "b": 4.75, "c": 9.38, "beta": 91.38}, "sites": [["Li", "2e", 0.0802, 0.25, 0.0865], ["Sr", "2e", 0.7486, 0.25, 0.6022], ["I", "2e", 0.5146, 0.25, 0.3059], ["Br", "2e", 0.0075, 0.25, 0.3486], ["Br", "2e", 0.8113, 0.25, 0.938]], "relaxed_in": "r²SCAN+rVV10", "starting_structure": "a calculated one from the Alexandria database"}, "ground_state": {"method": "r²SCAN+rVV10", "program": "dft", "energy_above_hull_meV_per_atom": 72, "band_gap_eV": 4.72, "band_gap_with_spin_orbit_eV": 4.51, "magnetic_order": "none"}, "notes_on_the_results": {"on_the_method": {"known_error": "In our tests on ten ionic halides to which it gave 4 to 6 eV, HSE06 was 1.1 to 2.6 eV narrower than the measured band gap."}}, "run_times": {"this_property": ["HSE06 single point with band energies, 2 runs (10 atoms): 19 s (18 k-points, bands at 10 k-points) and 21 s (12 k-points, bands at 2 k-points) on 16 vCPUs (Intel Xeon).", "HSE06+SOC single point with band energies (10 atoms, 12 k-points, bands at 2 k-points): 68 s on 16 vCPUs (Intel Xeon).", "Together these used 29 vCPU-minutes."]}}